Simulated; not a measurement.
{"formula": "Zr3TiSb2", "space_group": "Immm", "property": "relaxed structure and formation energy", "method": {"name": "r²SCAN", "program": "dft", "known_error": "On compounds other than oxides and halides in our tests, it missed measured formation enthalpies by 0.06 eV per atom and volumes by 1.6% on average. Its competing phases and elements may have used one too. Put on one zero, their energies agreed within 0.13 meV per atom in nine of ten, but about one magnetic run in fifty ended in another state."}, "notes": ["A learned potential took the relaxation's first steps, and DFT finished it. No distortion of lower symmetry was looked for, except any that an order of spins or orbitals brings, so the crystal may be unstable against one.", "The values with spin–orbit coupling rest on a further run, with no atom moved and the spins started along c. All the others leave it out.", "The hull is built from a list of measured and predicted phases of these elements, in the same method. Most of those were relaxed by a learned potential and then loosely by DFT, which in a few left the potential's cell as it was.", "In our tests the cohesive energies of 22 transition metals missed by 0.4 eV per atom on average, and a compound carries its elements' errors in proportion.", "The states at the Fermi level are averaged over about 0.1 eV.", "A label such as Zr1 counts that element's sites, in the structure's order.", "The formation energy is relative to ω-Zr (lower in r²SCAN than its usual form), ω-Ti (lower in r²SCAN than its usual form) and rhombohedral Sb.", "Our list of phases has no other structure of this formula, so none was compared."], "caution": "Some of these results are doubtful; see the notes after them.", "structure": {"cell": {"a": 3.953, "b": 4.213, "c": 15.644}, "sites": [["Zr", "2a", 0, 0, 0], ["Zr", "4j", 0.5, 0, 0.176], ["Ti", "2c", 0.5, 0.5, 0], ["Sb", "4j", 0.5, 0, 0.3645]], "relaxed_in": "r²SCAN", "before_relaxation": {"source": "a calculated one from the Alexandria database", "space_group": "Immm", "cell": {"a": 3.951, "b": 4.182, "c": 15.811}, "sites": [["Zr", "2a", 0, 0, 0], ["Zr", "4j", 0.5, 0, 0.1779], ["Ti", "2c", 0.5, 0.5, 0], ["Sb", "4j", 0.5, 0, 0.3654]]}}, "values": {"formation_energy_eV_per_atom": -0.749, "energy_above_hull_meV_per_atom": 0, "cohesive_energy_eV_per_atom": 5.22, "band_gap_eV": 0.0, "states_at_fermi_level_per_eV_per_atom": 0.35, "unenhanced_sommerfeld_coefficient_mJ_per_K2_per_mol_of_atoms": 0.83, "density_g_per_cm3": 7.2, "volume_Å3_per_atom": 21.71, "magnetic_order": "antiferromagnetic", "kind_of_order_is_decided_in_this_method": true, "net_moment_μB_per_formula_unit": 0.0, "formation_energy_with_spin_orbit_eV_per_atom": -0.749, "band_gap_with_spin_orbit_eV": 0.0, "states_at_fermi_level_with_spin_orbit_per_eV_per_atom": 0.35, "dimensions_of_bonding": 3, "is_polar": false, "nearest_neighbours_Å": {"Zr–Ti": 2.89, "Ti–Sb": 2.9, "Zr–Sb": 2.95}, "neighbours": {"Zr1": "4 Ti at 2.89 Å, 4 Sb at 2.99 Å and 4 Zr at 3.39 Å [distorted cuboctahedron]", "Zr2": "5 Sb (1 at 2.95 and 4 at 2.96 Å), 6 Zr (2 at 3.39 and 4 at 3.70 Å) and 2 Ti at 3.47 Å", "Ti": "8 Zr (4 at 2.89 and 4 at 3.47 Å) and 4 Sb at 2.90 Å", "Sb": "2 Ti at 2.90 Å and 7 Zr (1 at 2.95, 4 at 2.96 and 2 at 2.99 Å)"}, "shortest_distances_of_other_pairs_Å": {"Ti–Ti": 3.95, "Sb–Sb": 3.95}, "lowest_mixture_of_other_formulas": [{"formula": "Zr2Sb", "space_group": "I4/mmm", "share_of_atoms": 0.5, "formation_energy_eV_per_atom": -0.745, "structure_is_from": "the Materials Project"}, {"formula": "ZrTiSb", "space_group": "I4/mmm", "share_of_atoms": 0.5, "formation_energy_eV_per_atom": -0.729, "structure_is_by_analogy": true}], "energy_above_that_mixture_meV_per_atom": -12}, "notes_on_the_results": {"notes": ["The relaxed crystal is itself among the listed phases, one from Alexandria.", "Only some starts reach its moments, and DFT often gives such a metal moments that the real one lacks, so this one's may not be real."]}, "run_times": {"relaxation_and_ground_state": ["The learned potential PET-MAD, first guess at the structure, which DFT may not use (6 atoms): 9 s on 4 vCPUs (Intel Xeon).", "r²SCAN single point, 10 runs (6 atoms): from 9 s (64 k-points, spin-polarised) to 22 s (720 k-points) on 4 vCPUs (AMD EPYC), summing to 2.5 min.", "r²SCAN single point, 8 runs: from 8 s (12 atoms, 240 k-points, light settings) to 38 s (12 atoms, 405 k-points, spin-polarised) on 16 vCPUs (AMD EPYC), summing to 2.4 min.", "r²SCAN relaxation, 5 runs (spin-polarised): from 12 s (6 atoms, 320 k-points, 6 steps) to 39 s (12 atoms, 160 k-points, 6 steps) on 16 vCPUs (AMD EPYC), summing to 93 s.", "r²SCAN single point with band energies (12 atoms, 405 k-points, bands at 278 k-points, spin-polarised): 62 s on 16 vCPUs (AMD EPYC).", "r²SCAN single point with density of states (12 atoms, 80 k-points, 640-point k-mesh for the density of states, spin-polarised): 24 s on 16 vCPUs (AMD EPYC).", "r²SCAN+SOC single point with density of states (12 atoms, 80 k-points, 640-point k-mesh for the density of states): 4.3 min on 16 vCPUs (AMD EPYC).", "Together these used 2.8 vCPU-hours."]}}